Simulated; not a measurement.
{"formula": "PdAu6", "space_group": "R-3m", "property": "plasma frequency and Fermi velocity", "method": {"name": "r²SCAN", "program": "The DFT code and BoltzTraP2 26.3.1", "known_error": "In our tests on 28 metals, its plasma frequencies missed the measured ones by 13% in the median and were mostly too high, most of all in the magnets Fe and FeSn, at 1.7 and 2.6 times the measured."}, "notes": ["BoltzTraP2 interpolated the bands from 512 irreducible k-points. The sums over the Fermi surface are at 300 K, without spin–orbit coupling. The plasma frequency is Drude's, unscreened. All electrons are taken to have one mean free path λ, which isn't calculated. Correlations that make electrons heavier are left out."], "structure": {"cell": {"a": 4.597, "c": 19.765}, "sites": [["Pd", "3a", 0, 0, 0], ["Au", "6c", 0, 0, 0.1417], ["Au", "6c", 0, 0, 0.2857], ["Au", "6c", 0, 0, 0.4269]], "relaxed_in": "r²SCAN", "starting_structure": "a calculated one from the Alexandria database"}, "values": {"plasma_frequency_eV": 7.28, "rms_fermi_velocity_1e5_m_per_s": 11.3, "resistivity_times_mean_free_path_1e-16_ohm_m2": 10.8, "lowest_plasma_frequency_eV": 6.8, "highest_plasma_frequency_eV": 7.51, "resistivity_times_mean_free_path_along_best_axis_1e-16_ohm_m2": 10.4, "resistivity_times_mean_free_path_along_worst_axis_1e-16_ohm_m2": 11.9}, "ground_state": {"method": "r²SCAN", "program": "dft", "energy_above_hull_meV_per_atom": 25, "magnetic_order": "none"}, "notes_on_the_results": {"notes": ["The plasma frequency is 7.51 eV in the ab plane and 6.80 along c, with a root mean square of 7.28. On their own k-mesh, these sums have 0.27 states per eV and atom at the Fermi level.", "The resistivity times λ is 10.4 × 10⁻¹⁶ Ω m² in the ab plane and 11.9 along c, with a harmonic mean of 10.8."]}, "run_times": {"this_property": ["r²SCAN single point with band energies, 2 runs (7 atoms, 392 k-points): 17 s (bands at 80 k-points) and 24 s (bands at 168 k-points) on 4 vCPUs (AMD EPYC).", "r²SCAN single point with band energies, 3 runs (7 atoms, 392 k-points): from 10 s (bands at 512 k-points) to 17 s (bands at 320 k-points) on 16 vCPUs (AMD EPYC), summing to 43 s.", "BoltzTraP2, band interpolation and Boltzmann transport, 3 runs (7 atoms): from 7 s (4 bands, 80 irreducible k-points) to 10 s (5 bands, 512 irreducible k-points) on 4 vCPUs (AMD EPYC), summing to 26 s.", "Together these used 16 vCPU-minutes."]}}